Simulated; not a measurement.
{"formula": "Mg6ZnBi", "space_group": "Amm2", "property": "optical response and colour of a metal", "method": {"name": "r²SCAN", "program": "dft", "known_error": "In our tests on 21 metals, its reflectance near 633 nm missed the measured one by 4 percentage points in the median, but by 19 to 28 in copper, TiN and AuAl₂, and in an earlier test by 38 in VN."}, "notes": ["The spectrum is that of independent particles, without local fields or spin–orbit coupling. The free electrons' damping isn't calculated, but taken as 0.1 eV. The transitions between bands are smeared by 0.1 eV, and their lifetimes, which would smooth peaks and dips, are left out.", "A reflectance is a flat surface's at normal incidence, and the colour is that of its mirror reflection in daylight. They and ε are means over polarisations. The film is free-standing and has that mean ε, and the sunlight is AM1.5G. The sphere is far smaller than the wavelength, and a value for a range is a mean over photon energy.", "The lowest plasmon is taken as the first energy at which ε₁ rises through zero with an ε₂ under 2, or under 5 if that zero is sharp. The strongest peak of energy loss can lie far higher. Over 8 eV ε₁ often grazes zero, so the plasmon can be many eV wide, and another zero could have counted. Its energy hasn't been tested against measurement."], "structure": {"cell": {"a": 5.035, "b": 6.596, "c": 10.745}, "sites": [["Mg", "2a", 0, 0, 0], ["Mg", "2a", 0, 0, 0.4972], ["Mg", "4d", 0, 0.2307, 0.2495], ["Mg", "4e", 0.5, 0.2493, 0.0747], ["Zn", "2b", 0.5, 0, 0.3318], ["Bi", "2b", 0.5, 0, 0.823]], "relaxed_in": "r²SCAN", "starting_structure": "a calculated one from the Alexandria database"}, "values": {"unscreened_plasma_energy_of_free_electrons_eV": 5.54, "least_unscreened_plasma_energy_over_polarisations_eV": 4.9, "polarisation_of_plasmon_and_onset": "along a", "lowest_plasmon_eV": 11.63, "interband_onset_eV": null, "reflectance_percent": {"450 nm": 82, "550 nm": 82, "633 nm": 81, "650 nm": 81}, "permittivity_at_633_nm": {"ε1": -31, "ε2": 26}, "interband_ε2": {"0.5 eV": 110, "0.75 eV": 115, "1 eV": 71, "1.25 eV": 57, "1.5 eV": 43, "2 eV": 24, "3 eV": 6.9, "5 eV": 1.5}, "plasmonic_quality_−ε1/ε2_at_633_nm": 1.2, "colour_CIELAB": {"L*": 93, "a*": -1, "b*": 0, "C*": 1}, "sunlight_absorbed_by_an_opaque_piece_percent": 19, "daylight_through_a_10_nm_film_percent": 15, "width_of_hyperbolic_range_eV": 0.0, "absorption_of_a_small_sphere_in_water_um2_per_um3": {"400 to 700 nm": 7.1, "700 to 1350 nm": 2.0}, "mean_interband_ε2_from_800_to_2500_nm": 78}, "ground_state": {"method": "r²SCAN", "program": "dft", "energy_above_hull_meV_per_atom": 125, "magnetic_order": "none"}, "notes_on_the_results": {"notes": ["The free electrons' plasma energy is 5.54 eV (6.2 along a, 4.9 along b and 5.5 along c). The plasmon is given for light polarised along a, where the crystal conducts best. With the transitions between bands, the lowest plasmon lies at 11.63 eV, where that polarisation's ε₁ rises through zero and ε₂, with the free electrons' part, is 0.17.", "For light polarised along a, the ε₂ of the transitions between bands is already over 1 at 0.3 eV, the lowest energy that is looked at, so no onset is given. A clear window, in which it stays under 1 just above the plasmon, is looked for only where the plasmon lies under 5 eV.", "At 633 nm, depending on the polarisation, it reflects 83% along a, 79% along b and 82% along c, a contrast of 4 points.", "The absorption of a small sphere of it in water has no strong, clear peak between 0.5 and 5 eV, but rises to 159 μm² per μm³ by 5 eV. The sphere's plasmon needs ε₁ near −3.5 and a small ε₂.", "The remaining notes are on the crystal's structure and ground state.", "Another structure of this formula, one from the Materials Project in space group Amm2 too but with its atoms arranged differently, lies 6 meV per atom below the crystal."]}, "run_times": {"this_property": ["r²SCAN single point with independent-particle optics (8 atoms, 320 k-points, 80-point k-mesh for the optics, 98 bands, k·p interpolation between the k-points): 2.2 min on 4 vCPUs (Intel Xeon)."]}}